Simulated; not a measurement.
{"formula": "La6MgAg", "space_group": "I4/mmm", "property": "plasma frequency and Fermi velocity", "method": {"name": "r²SCAN", "program": "The DFT code and BoltzTraP2 26.3.1", "known_error": "In our tests on 28 metals, its plasma frequencies missed the measured ones by 13% in the median and were mostly too high, most of all in the magnets Fe and FeSn, at 1.7 and 2.6 times the measured."}, "notes": ["BoltzTraP2 interpolated the bands from 270 irreducible k-points. The sums over the Fermi surface are at 300 K, without spin–orbit coupling. The plasma frequency is Drude's, unscreened. All electrons are taken to have one mean free path λ, which isn't calculated. Correlations that make electrons heavier are left out.", "These are the figures of the magnetic order that is given, and can change much with that order.", "The remaining notes are on the crystal's structure and ground state.", "r²SCAN can give a metal moments that are too large, or that the real one lacks, and can choose the wrong order."], "values": {"plasma_frequency_eV": 2.65, "rms_fermi_velocity_1e5_m_per_s": 3.14, "resistivity_times_mean_free_path_1e-16_ohm_m2": 24.2, "lowest_plasma_frequency_eV": 1.39, "highest_plasma_frequency_eV": 3.1, "resistivity_times_mean_free_path_along_best_axis_1e-16_ohm_m2": 18.1, "resistivity_times_mean_free_path_along_worst_axis_1e-16_ohm_m2": 76.1}, "structure": {"cell": {"a": 5.465, "c": 18.31}, "sites": [["La", "4e", 0, 0, 0.2483], ["La", "8g", 0, 0.5, 0.1086], ["Mg", "2a", 0, 0, 0], ["Ag", "2b", 0, 0, 0.5]], "relaxed_in": "r²SCAN", "starting_structure": "a calculated one from the Alexandria database"}, "ground_state": {"method": "r²SCAN", "program": "dft", "energy_above_hull_meV_per_atom": 18, "magnetic_order": "antiferromagnetic"}, "notes_on_the_results": {"notes": ["The plasma frequency is 3.10 eV in the ab plane and 1.39 along c, with a root mean square of 2.65. On their own k-mesh, these sums have 0.94 states per eV and atom at the Fermi level.", "The resistivity times λ is 18.1 × 10⁻¹⁶ Ω m² in the ab plane and 76.1 along c, with a harmonic mean of 24.2."]}, "run_times": {"this_property": ["r²SCAN single point with band energies, 7 runs (16 atoms, 243 k-points, spin-polarised): from 55 s (bands at 26 k-points) to 3.3 min (bands at 320 k-points) on 16 vCPUs (AMD EPYC), summing to 14 min.", "BoltzTraP2, band interpolation and Boltzmann transport, 4 runs (16 atoms, 28 bands): from 5 s (26 irreducible k-points) to 7 s (270 irreducible k-points) on 4 vCPUs (AMD EPYC), summing to 23 s.", "Together these used 3.7 vCPU-hours."]}}